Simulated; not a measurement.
{"series": "A molecule breaks one of a surface atom's bonds (the etchant: HF; the proton's relay: H₂O; the surface: Si(100)-(2×1), with one H on each dimer atom; the site: 1; the atom's end groups: H; the atom's bonds to the solid: 3; the kind of bond: one to the solid)", "what_changes": "the bond", "about": "These values are gathered from the members' own records, and the series may have further members that aren't given here. A pair of members is compared in the methods that have both. The methods disagree on it if two put it in opposite orders, each by more than any stated margin, and it's otherwise too close to tell if one is within that margin. Signs are counted likewise. A percentage is null where the mean size is within the margin. Agreement between methods doesn't show that they're right.", "quantities": [{"quantity": "the barrier from the lowest earlier minimum on the surface to the saddle, in eV", "methods_and_checks": ["Plane-wave PAW DFT on slabs in the DFT code, with no zero-point terms. A learned potential proposed the structures, r²SCAN+rVV10 converged them, and any other method is a single point on those. Where 17 saddles from the same search were set against experiments, mostly for small molecules on silicon and metals, r²SCAN+rVV10's energy from the gas was off by 0.38 eV on average (70% of their mean size), and too low in 16. Against seven measured activation energies of eliminations from silanes, halodisilanes and germanes in the gas, r²SCAN+rVV10 with zero-point terms was off by 0.18 eV on average (8%), and missed our mark on the changes between like reactions (0.28 eV off, or about 100% of their mean size). On those molecules ωB97M-V (7%) and CCSD(T) (5%) met our marks. The highest step of one atom's removal didn't predict the measured activation energies of eight whole etches of Si and SiO₂, and missed our mark. Three of those, all by halogens or their atoms, had a stage for which no path to a stable product was found, and the other five were off by 0.8 eV on average (about 80%). RPBE has no dispersion term, so can put a state that dispersion binds, as it does a large adsorbed molecule, far too high. The methods' agreement is therefore also counted without it. A value “on a cluster” is a hybrid's on the slab, corrected to the named method on a cluster that is cut from it, and so isn't independent of that hybrid's."], "members": [{"member": "to *Si (a back bond)", "note": "Its own record lists a doubt.", "r²SCAN+rVV10": 1.5, "CCSD(T) on a cluster": 1.85, "HSE06-D3(BJ)": 1.53, "rev-vdW-DF2": 1.44, "RPBE": 1.62, "ωB97M-V": 1.73}, {"member": "to *SiH (a dimer bond)", "note": "Its own record lists a doubt.", "r²SCAN+rVV10": 1.26, "CCSD(T) on a cluster": 1.5, "HSE06-D3(BJ)": 1.27, "rev-vdW-DF2": 1.22, "RPBE": 1.56, "ωB97M-V": 1.36}], "agreement": {"margin": 0.03, "all methods but CCSD(T) on a cluster and RPBE": {"on_each_member's_sign": {"agree": 2, "disagree": 0}, "on_each_pair's_order": {"agree": 1, "disagree": 0}}, "all methods": {"on_each_member's_sign": {"agree": 2, "disagree": 0}, "on_each_pair's_order": {"agree": 1, "disagree": 0}}, "HSE06-D3(BJ) against r²SCAN+rVV10": {"on_each_member's_sign": {"agree": 2, "disagree": 0}, "on_each_pair's_order": {"agree": 1, "disagree": 0}, "mean_difference": 0.02, "mean_absolute_difference_as_percent_of_the_mean_size": 1.4, "mean_absolute_difference_in_changes_between_members_as_percent_of_their_mean_size": 8.3}, "rev-vdW-DF2 against r²SCAN+rVV10": {"on_each_member's_sign": {"agree": 2, "disagree": 0}, "on_each_pair's_order": {"agree": 1, "disagree": 0}, "mean_difference": -0.05, "mean_absolute_difference_as_percent_of_the_mean_size": 3.6, "mean_absolute_difference_in_changes_between_members_as_percent_of_their_mean_size": 8.3}, "ωB97M-V against r²SCAN+rVV10": {"on_each_member's_sign": {"agree": 2, "disagree": 0}, "on_each_pair's_order": {"agree": 1, "disagree": 0}, "mean_difference": 0.165, "mean_absolute_difference_as_percent_of_the_mean_size": 12.0, "mean_absolute_difference_in_changes_between_members_as_percent_of_their_mean_size": 54.2}, "CCSD(T) on a cluster against r²SCAN+rVV10": {"on_each_member's_sign": {"agree": 2, "disagree": 0}, "on_each_pair's_order": {"agree": 1, "disagree": 0}, "mean_difference": 0.295, "mean_absolute_difference_as_percent_of_the_mean_size": 21.4, "mean_absolute_difference_in_changes_between_members_as_percent_of_their_mean_size": 45.8}, "RPBE against r²SCAN+rVV10": {"on_each_member's_sign": {"agree": 2, "disagree": 0}, "on_each_pair's_order": {"agree": 1, "disagree": 0}, "mean_difference": 0.21, "mean_absolute_difference_as_percent_of_the_mean_size": 15.2, "mean_absolute_difference_in_changes_between_members_as_percent_of_their_mean_size": 75.0}}}, {"quantity": "the largest rise on the whole way from the reactants to the products, any desorption included, in eV", "methods_and_checks": ["Plane-wave PAW DFT on slabs in the DFT code, with no zero-point terms. A learned potential proposed the structures, r²SCAN+rVV10 converged them, and any other method is a single point on those. Where 17 saddles from the same search were set against experiments, mostly for small molecules on silicon and metals, r²SCAN+rVV10's energy from the gas was off by 0.38 eV on average (70% of their mean size), and too low in 16. Against seven measured activation energies of eliminations from silanes, halodisilanes and germanes in the gas, r²SCAN+rVV10 with zero-point terms was off by 0.18 eV on average (8%), and missed our mark on the changes between like reactions (0.28 eV off, or about 100% of their mean size). On those molecules ωB97M-V (7%) and CCSD(T) (5%) met our marks. The highest step of one atom's removal didn't predict the measured activation energies of eight whole etches of Si and SiO₂, and missed our mark. Three of those, all by halogens or their atoms, had a stage for which no path to a stable product was found, and the other five were off by 0.8 eV on average (about 80%). RPBE has no dispersion term, so can put a state that dispersion binds, as it does a large adsorbed molecule, far too high. The methods' agreement is therefore also counted without it. A value “on a cluster” is a hybrid's on the slab, corrected to the named method on a cluster that is cut from it, and so isn't independent of that hybrid's."], "members": [{"member": "to *Si (a back bond)", "note": "Its own record lists a doubt.", "r²SCAN+rVV10": 1.5, "CCSD(T) on a cluster": 1.85, "HSE06-D3(BJ)": 1.53, "rev-vdW-DF2": 1.44, "RPBE": 1.62, "ωB97M-V": 1.73}, {"member": "to *SiH (a dimer bond)", "note": "Its own record lists a doubt.", "r²SCAN+rVV10": 1.26, "CCSD(T) on a cluster": 1.5, "HSE06-D3(BJ)": 1.27, "rev-vdW-DF2": 1.22, "RPBE": 1.56, "ωB97M-V": 1.36}], "agreement": {"margin": 0.03, "all methods but CCSD(T) on a cluster and RPBE": {"on_each_member's_sign": {"agree": 2, "disagree": 0}, "on_each_pair's_order": {"agree": 1, "disagree": 0}}, "all methods": {"on_each_member's_sign": {"agree": 2, "disagree": 0}, "on_each_pair's_order": {"agree": 1, "disagree": 0}}, "HSE06-D3(BJ) against r²SCAN+rVV10": {"on_each_member's_sign": {"agree": 2, "disagree": 0}, "on_each_pair's_order": {"agree": 1, "disagree": 0}, "mean_difference": 0.02, "mean_absolute_difference_as_percent_of_the_mean_size": 1.4, "mean_absolute_difference_in_changes_between_members_as_percent_of_their_mean_size": 8.3}, "rev-vdW-DF2 against r²SCAN+rVV10": {"on_each_member's_sign": {"agree": 2, "disagree": 0}, "on_each_pair's_order": {"agree": 1, "disagree": 0}, "mean_difference": -0.05, "mean_absolute_difference_as_percent_of_the_mean_size": 3.6, "mean_absolute_difference_in_changes_between_members_as_percent_of_their_mean_size": 8.3}, "ωB97M-V against r²SCAN+rVV10": {"on_each_member's_sign": {"agree": 2, "disagree": 0}, "on_each_pair's_order": {"agree": 1, "disagree": 0}, "mean_difference": 0.165, "mean_absolute_difference_as_percent_of_the_mean_size": 12.0, "mean_absolute_difference_in_changes_between_members_as_percent_of_their_mean_size": 54.2}, "CCSD(T) on a cluster against r²SCAN+rVV10": {"on_each_member's_sign": {"agree": 2, "disagree": 0}, "on_each_pair's_order": {"agree": 1, "disagree": 0}, "mean_difference": 0.295, "mean_absolute_difference_as_percent_of_the_mean_size": 21.4, "mean_absolute_difference_in_changes_between_members_as_percent_of_their_mean_size": 45.8}, "RPBE against r²SCAN+rVV10": {"on_each_member's_sign": {"agree": 2, "disagree": 0}, "on_each_pair's_order": {"agree": 1, "disagree": 0}, "mean_difference": 0.21, "mean_absolute_difference_as_percent_of_the_mean_size": 15.2, "mean_absolute_difference_in_changes_between_members_as_percent_of_their_mean_size": 75.0}}}, {"quantity": "the saddle's energy from the gas, in eV", "methods_and_checks": ["Plane-wave PAW DFT on slabs in the DFT code, with no zero-point terms. A learned potential proposed the structures, r²SCAN+rVV10 converged them, and any other method is a single point on those. Where 17 saddles from the same search were set against experiments, mostly for small molecules on silicon and metals, r²SCAN+rVV10's energy from the gas was off by 0.38 eV on average (70% of their mean size), and too low in 16. Against seven measured activation energies of eliminations from silanes, halodisilanes and germanes in the gas, r²SCAN+rVV10 with zero-point terms was off by 0.18 eV on average (8%), and missed our mark on the changes between like reactions (0.28 eV off, or about 100% of their mean size). On those molecules ωB97M-V (7%) and CCSD(T) (5%) met our marks. The highest step of one atom's removal didn't predict the measured activation energies of eight whole etches of Si and SiO₂, and missed our mark. Three of those, all by halogens or their atoms, had a stage for which no path to a stable product was found, and the other five were off by 0.8 eV on average (about 80%). RPBE has no dispersion term, so can put a state that dispersion binds, as it does a large adsorbed molecule, far too high. The methods' agreement is therefore also counted without it. A value “on a cluster” is a hybrid's on the slab, corrected to the named method on a cluster that is cut from it, and so isn't independent of that hybrid's."], "members": [{"member": "to *Si (a back bond)", "note": "Its own record lists a doubt.", "r²SCAN+rVV10": 0.71, "CCSD(T) on a cluster": 1.17, "HSE06-D3(BJ)": 0.85, "rev-vdW-DF2": 0.77, "RPBE": 1.57, "ωB97M-V": 0.99}, {"member": "to *SiH (a dimer bond)", "note": "Its own record lists a doubt.", "r²SCAN+rVV10": 0.54, "CCSD(T) on a cluster": 0.88, "HSE06-D3(BJ)": 0.64, "rev-vdW-DF2": 0.58, "RPBE": 1.35, "ωB97M-V": 0.7}], "agreement": {"margin": 0.03, "all methods but CCSD(T) on a cluster and RPBE": {"on_each_member's_sign": {"agree": 2, "disagree": 0}, "on_each_pair's_order": {"agree": 1, "disagree": 0}}, "all methods": {"on_each_member's_sign": {"agree": 2, "disagree": 0}, "on_each_pair's_order": {"agree": 1, "disagree": 0}}, "HSE06-D3(BJ) against r²SCAN+rVV10": {"on_each_member's_sign": {"agree": 2, "disagree": 0}, "on_each_pair's_order": {"agree": 1, "disagree": 0}, "mean_difference": 0.12, "mean_absolute_difference_as_percent_of_the_mean_size": 19.2, "mean_absolute_difference_in_changes_between_members_as_percent_of_their_mean_size": 23.5}, "rev-vdW-DF2 against r²SCAN+rVV10": {"on_each_member's_sign": {"agree": 2, "disagree": 0}, "on_each_pair's_order": {"agree": 1, "disagree": 0}, "mean_difference": 0.05, "mean_absolute_difference_as_percent_of_the_mean_size": 8.0, "mean_absolute_difference_in_changes_between_members_as_percent_of_their_mean_size": 11.8}, "ωB97M-V against r²SCAN+rVV10": {"on_each_member's_sign": {"agree": 2, "disagree": 0}, "on_each_pair's_order": {"agree": 1, "disagree": 0}, "mean_difference": 0.22, "mean_absolute_difference_as_percent_of_the_mean_size": 35.2, "mean_absolute_difference_in_changes_between_members_as_percent_of_their_mean_size": 70.6}, "CCSD(T) on a cluster against r²SCAN+rVV10": {"on_each_member's_sign": {"agree": 2, "disagree": 0}, "on_each_pair's_order": {"agree": 1, "disagree": 0}, "mean_difference": 0.4, "mean_absolute_difference_as_percent_of_the_mean_size": 64.0, "mean_absolute_difference_in_changes_between_members_as_percent_of_their_mean_size": 70.6}, "RPBE against r²SCAN+rVV10": {"on_each_member's_sign": {"agree": 2, "disagree": 0}, "on_each_pair's_order": {"agree": 1, "disagree": 0}, "mean_difference": 0.835, "mean_absolute_difference_as_percent_of_the_mean_size": 133.6, "mean_absolute_difference_in_changes_between_members_as_percent_of_their_mean_size": 29.4}}}, {"quantity": "the adsorption energy, in eV", "methods_and_checks": ["Plane-wave PAW DFT on slabs in the DFT code, with no zero-point terms. A learned potential proposed the structures, r²SCAN+rVV10 converged them, and any other method is a single point on those. Where 17 saddles from the same search were set against experiments, mostly for small molecules on silicon and metals, r²SCAN+rVV10's energy from the gas was off by 0.38 eV on average (70% of their mean size), and too low in 16. Against seven measured activation energies of eliminations from silanes, halodisilanes and germanes in the gas, r²SCAN+rVV10 with zero-point terms was off by 0.18 eV on average (8%), and missed our mark on the changes between like reactions (0.28 eV off, or about 100% of their mean size). On those molecules ωB97M-V (7%) and CCSD(T) (5%) met our marks. The highest step of one atom's removal didn't predict the measured activation energies of eight whole etches of Si and SiO₂, and missed our mark. Three of those, all by halogens or their atoms, had a stage for which no path to a stable product was found, and the other five were off by 0.8 eV on average (about 80%). RPBE has no dispersion term, so can put a state that dispersion binds, as it does a large adsorbed molecule, far too high. The methods' agreement is therefore also counted without it. A value “on a cluster” is a hybrid's on the slab, corrected to the named method on a cluster that is cut from it, and so isn't independent of that hybrid's."], "members": [{"member": "to *Si (a back bond)", "note": "Its own record lists a doubt.", "r²SCAN+rVV10": -0.78, "CCSD(T) on a cluster": -0.68, "HSE06-D3(BJ)": -0.68, "RPBE": -0.05, "ωB97M-V": -0.74}, {"member": "to *SiH (a dimer bond)", "note": "Its own record lists a doubt.", "r²SCAN+rVV10": -0.72, "HSE06-D3(BJ)": -0.63, "rev-vdW-DF2": -0.64, "RPBE": -0.2}]}, {"quantity": "the reaction energy, in eV", "methods_and_checks": ["Plane-wave PAW DFT on slabs in the DFT code, with no zero-point terms. A learned potential proposed the structures, r²SCAN+rVV10 converged them, and any other method is a single point on those. Where 17 saddles from the same search were set against experiments, mostly for small molecules on silicon and metals, r²SCAN+rVV10's energy from the gas was off by 0.38 eV on average (70% of their mean size), and too low in 16. Against seven measured activation energies of eliminations from silanes, halodisilanes and germanes in the gas, r²SCAN+rVV10 with zero-point terms was off by 0.18 eV on average (8%), and missed our mark on the changes between like reactions (0.28 eV off, or about 100% of their mean size). On those molecules ωB97M-V (7%) and CCSD(T) (5%) met our marks. The highest step of one atom's removal didn't predict the measured activation energies of eight whole etches of Si and SiO₂, and missed our mark. Three of those, all by halogens or their atoms, had a stage for which no path to a stable product was found, and the other five were off by 0.8 eV on average (about 80%). RPBE has no dispersion term, so can put a state that dispersion binds, as it does a large adsorbed molecule, far too high. The methods' agreement is therefore also counted without it. A value “on a cluster” is a hybrid's on the slab, corrected to the named method on a cluster that is cut from it, and so isn't independent of that hybrid's."], "members": [{"member": "to *Si (a back bond)", "note": "Its own record lists a doubt. It's to the lowest product found. The path's own is -0.51 eV in r²SCAN+rVV10. ", "r²SCAN+rVV10": -0.63, "CCSD(T) on a cluster": -0.53, "HSE06-D3(BJ)": -0.43, "rev-vdW-DF2": -0.55, "RPBE": -0.17, "ωB97M-V": -0.65}, {"member": "to *SiH (a dimer bond)", "note": "Its own record lists a doubt.", "r²SCAN+rVV10": -1.25, "CCSD(T) on a cluster": -1.21, "HSE06-D3(BJ)": -1.08, "rev-vdW-DF2": -1.15, "RPBE": -0.75, "ωB97M-V": -1.29}], "agreement": {"margin": 0.03, "all methods but CCSD(T) on a cluster and RPBE": {"on_each_member's_sign": {"agree": 2, "disagree": 0}, "on_each_pair's_order": {"agree": 1, "disagree": 0}}, "all methods": {"on_each_member's_sign": {"agree": 2, "disagree": 0}, "on_each_pair's_order": {"agree": 1, "disagree": 0}}, "HSE06-D3(BJ) against r²SCAN+rVV10": {"on_each_member's_sign": {"agree": 2, "disagree": 0}, "on_each_pair's_order": {"agree": 1, "disagree": 0}, "mean_difference": 0.185, "mean_absolute_difference_as_percent_of_the_mean_size": 19.7, "mean_absolute_difference_in_changes_between_members_as_percent_of_their_mean_size": 4.8}, "rev-vdW-DF2 against r²SCAN+rVV10": {"on_each_member's_sign": {"agree": 2, "disagree": 0}, "on_each_pair's_order": {"agree": 1, "disagree": 0}, "mean_difference": 0.09, "mean_absolute_difference_as_percent_of_the_mean_size": 9.6, "mean_absolute_difference_in_changes_between_members_as_percent_of_their_mean_size": 3.2}, "ωB97M-V against r²SCAN+rVV10": {"on_each_member's_sign": {"agree": 2, "disagree": 0}, "on_each_pair's_order": {"agree": 1, "disagree": 0}, "mean_difference": -0.03, "mean_absolute_difference_as_percent_of_the_mean_size": 3.2, "mean_absolute_difference_in_changes_between_members_as_percent_of_their_mean_size": 3.2}, "CCSD(T) on a cluster against r²SCAN+rVV10": {"on_each_member's_sign": {"agree": 2, "disagree": 0}, "on_each_pair's_order": {"agree": 1, "disagree": 0}, "mean_difference": 0.07, "mean_absolute_difference_as_percent_of_the_mean_size": 7.4, "mean_absolute_difference_in_changes_between_members_as_percent_of_their_mean_size": 9.7}, "RPBE against r²SCAN+rVV10": {"on_each_member's_sign": {"agree": 2, "disagree": 0}, "on_each_pair's_order": {"agree": 1, "disagree": 0}, "mean_difference": 0.48, "mean_absolute_difference_as_percent_of_the_mean_size": 51.1, "mean_absolute_difference_in_changes_between_members_as_percent_of_their_mean_size": 6.5}}}]}